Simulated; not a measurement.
{"formula": "FeCuZn4", "space_group": "C2/m", "property": "electric field gradients and quadrupole couplings", "method": {"name": "r²SCAN", "program": "dft", "known_error": "In our tests on 74 crystals, none a known magnet or with a U, 83 quadrupole couplings lay typically 10% from the measured ones, but small ones can be far off, and in four salts with nearly degenerate d orbitals Fe's Mössbauer splittings were mostly 1.6 to 3 times too large."}, "notes": ["The gradients are for atoms at rest. Vzz is the tensor's principal value of largest size. A coupling is the size of eQVzz/h, for the isotope's tabulated quadrupole moment Q (Stone, IAEA, INDC(NDS)-0833, 2021). A site's number counts its element's sites in the structure's order.", "The gradients are those of the magnetic state, whose order, uneven filling of the orbitals or slight distortion can give a site a gradient or an asymmetry that the structure's symmetry forbids. Where it makes a site's atoms differ, the largest is given. An NQR line leaves out the hyperfine field of that order, which would split it.", "The remaining notes are on the crystal's structure and ground state.", "r²SCAN puts the magnetic metals Cr, Fe and Co too low in energy beside many of their compounds, so one that has been made can seem unstable, most of all where that element is among its competing phases.", "r²SCAN can give a metal moments that are too large, or that the real one lacks, and can choose the wrong order."], "caution": "Some of these results are doubtful; see the notes after them.", "structure": {"cell": {"a": 8.848, "b": 2.641, "c": 7.326, "beta": 114.26}, "sites": [["Fe", "2a", 0, 0, 0], ["Cu", "2c", 0, 0, 0.5], ["Zn", "4i", 0.3337, 0, 0.169], ["Zn", "4i", 0.3383, 0, 0.6667]], "relaxed_in": "r²SCAN", "starting_structure": "a calculated one from the Alexandria database"}, "values": {"sites": {"Fe": {"Vzz_1e21_V_per_m2": -4.44, "asymmetry": 0.47}, "Cu": {"Vzz_1e21_V_per_m2": -1.54, "asymmetry": 0.61, "Vzz_axis": "along b (towards a neighbouring Cu)", "isotope": "63Cu", "quadrupole_coupling_size_MHz": 8.17, "highest_NQR_line_MHz": 4.33}, "Zn1": {"Vzz_1e21_V_per_m2": -2.37, "asymmetry": 0.34, "isotope": "67Zn", "quadrupole_coupling_size_MHz": 6.98, "highest_NQR_line_MHz": 2.05}, "Zn2": {"Vzz_1e21_V_per_m2": -1.74, "asymmetry": 0.25, "isotope": "67Zn", "quadrupole_coupling_size_MHz": 5.13, "highest_NQR_line_MHz": 1.52}}}, "ground_state": {"method": "r²SCAN", "program": "dft", "energy_above_hull_meV_per_atom": 63, "magnetic_order": "antiferromagnetic"}, "notes_on_the_results": {"notes": ["By Löwdin's projections, Cu's d orbitals hold 9.82 electrons, and dxy + dx²−y² − (dxz + dyz)/2 − dz² is 0.00, with z along the axis of Vzz. These counts move charge from anions to cations, so they compare only between sites with like neighbours, and to about 0.03 electron. A positive imbalance makes Vzz more positive, but uneven p orbitals, which aren't counted, often outweigh it.", "At Fe, Zn1 and Zn2, a coarser mesh of k-points may change the gradient by up to a quarter, or by 0.04 × 10²¹ V/m² where it is small.", "The remaining notes are on the crystal's structure and ground state.", "The crystal's relaxation began in space group P-1 with 6 atoms in the primitive cell, and ended within 0.03 Å of the higher symmetry of space group C2/m."]}, "run_times": {"this_property": ["r²SCAN single point with electric field gradients, 2 runs (12 atoms, spin-polarised): 30 s (624 k-points) and 3.3 min (1,248 k-points) on 16 vCPUs.", "r²SCAN single point (12 atoms, 624 k-points, spin-polarised): 2.0 min on 16 vCPUs (Intel Xeon).", "Together these used 93 vCPU-minutes."]}}